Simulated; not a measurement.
{"material": "amorphous SiO₂/largely crystalline HfO₂ with an oxide layer of 50% Al and 50% Mg", "family": "dipole layers between amorphous silica and largely crystalline hafnia", "design": {"dopant": "Al", "codopant": "Mg", "share": 50}, "added_cations_1e14_per_cm2": {"Al": 3.63, "Mg": 3.63}, "method": "Learned potentials made this structure. NEP89 quenched the two films, and PET-MAD relaxed them, and then, with every mass set to 25 u, melted the middle of the stack at 5000 K, held it at 3200 K for 4.5 ps, cooled it to 1400 K in 9 ps and then to 100 K, and relaxed it. r²SCAN at 500 eV (PAW, Γ point, dipole correction) then relaxed it for up to 12 steps, towards 0.12 eV/Å. Atoms tagged 0 stayed where the potentials put them, and those tagged 2 moved as one body. The undoped stacks' and crystalline oxides' values were calculated beforehand in the DFT code, with the same PAW files. A threshold shift is the vacuum step of a blank, which is the same stack with a layer of HfO₂, less this stack's.", "check_against_measurements": "This method missed its check: for six elements, differences between mean shifts were 0.32 V off, where 0.25 was allowed and predicting no change gives 0.44. That supports a large change's direction, and not its size. The other quantities are unchecked. Measured with Al alone, in other stacks: +40 mV for each 10¹⁴/cm² (Suarez-Segovia et al., IEEE Electron Device Letters), and +0.12 V for 0.56 nm of its oxide (Zheng et al., IEEE Transactions on Electron Devices, 2022).", "limits": "There is no silicon channel, gate metal or fixed charge, and the layer was put at the interface by hand. The potentials have no explicit long-range electrostatics. PET-MAD's energies favour large dipoles more than r²SCAN's do, so it probably exaggerates differences between layers. The slab's free faces can set its gap. The melt's height is fixed by an assumed volume for each oxide, which the added thickness mostly repeats.", "note": "This is one small glass. Its step scatters from glass to glass by 0.6 to 1.2 V, depending on the layer, so only the mean of many is a prediction. A state's shares are as the DFT code divides it among the atoms, and another division would give other shares.", "zero_of_the_shifts": "The blank only adds HfO₂ to HfO₂, which should shift nothing, yet its vacuum step lies 0.26 ± 0.05 V from that of the stack with no layer, for an unknown cause. So the zero of these shifts is unsure by about that much, and those from the blank were mostly more negative than the measured ones.", "threshold_shift_of_all_cells_V": {"mean": -0.264, "standard_error": 0.083, "cells": 128, "mean_from_the_stack_with_no_layer": 0.0}, "r2SCAN": {"vacuum_step_hafnia_less_silica_eV": -2.015, "slab_gap_eV": 3.653, "highest_filled_state_shares": {"O": 0.95, "Si": 0.03, "Hf": 0.0, "Mg": 0.01, "Al": 0.01}, "lowest_empty_state_shares": {"O": 0.41, "Si": 0.0, "Hf": 0.59, "Mg": 0.0, "Al": 0.0}, "threshold_shift_V": 0.633, "largest_force_left_eV_per_angstrom": 0.079, "dopants": {"Al": {"effective_coordination_number": 3.88, "oxygen_bond_angstrom": 1.772, "share_of_its_oxygens_on_Si": 0.38, "share_of_its_oxygens_on_Hf": 0.46}, "Mg": {"effective_coordination_number": 4.35, "oxygen_bond_angstrom": 2.042, "share_of_its_oxygens_on_Si": 0.27, "share_of_its_oxygens_on_Hf": 0.53}}, "Si_O_Si_bridges": 42, "oxygens_on_one_Si": 12, "O_O_bonds": 0}, "structure_from_the_learned_potentials": {"cell_angstrom": [10.5, 10.5, 28.0], "elements": "O O O O O O O O Si O Si O O O Si O Si O O Si O Si O O Si Si Si O O O Si O O O Si O Si O O O Si O O O O O O O O Si Si Si Si O Si O O O O Si O O Si O Si O Si O O O Si Si Hf O O Hf Hf O O O O Hf O O O O O Hf O Hf O O O O Hf O O Hf O Hf O Hf O O O O O O Hf O O O O Hf Hf Hf O Hf O O Hf O O O Hf O Hf O O O Hf Hf O O Hf O Hf O O O Hf O Hf O O O O Mg Mg Mg Mg O O O O Al Al O Al Al O O", "tags": "001010101101101100101000000111100101010101101000101000101111001110101011212122221212212111121121211212122211222212112122112122122122112111121211111111111111111111", "positions_angstrom": [[5.346, 7.885, 5.372], [6.791, 5.822, 5.772], [6.12, 0.695, 10.031], [0.037, 2.566, 6.587], [7.099, 3.452, 11.891], [3.437, 4.273, 8.006], [5.957, 5.878, 11.966], [1.665, 0.792, 5.619], [3.772, 8.973, 11.152], [8.559, 10.444, 10.178], [1.586, 2.216, 6.382], [7.304, 5.011, 9.808], [0.253, 9.206, 10.435], [2.336, 8.826, 7.118], [7.229, 10.283, 9.269], [1.73, 3.327, 9.834], [7.77, 0.373, 6.22], [4.191, 5.452, 5.748], [8.691, 5.559, 12.032], [1.474, 7.513, 7.594], [4.849, 8.933, 12.344], [8.383, 5.905, 6.042], [7.542, 0.557, 7.816], [5.347, 9.317, 7.568], [9.937, 8.491, 5.831], [5.214, 8.133, 8.682], [2.143, 9.734, 5.757], [0.272, 3.965, 11.876], [5.98, 7.034, 16.532], [4.178, 8.076, 9.868], [9.932, 10.483, 11.022], [5.153, 6.782, 7.767], [8.458, 3.424, 7.907], [2.288, 2.362, 12.189], [2.932, 2.97, 8.821], [3.634, 0.015, 10.677], [5.375, 6.476, 6.17], [8.669, 7.386, 15.565], [8.534, 5.994, 7.667], [2.376, 8.325, 11.603], [9.028, 3.075, 6.409], [1.1, 9.943, 14.571], [9.872, 4.958, 9.65], [8.937, 9.77, 5.921], [0.439, 6.64, 11.397], [9.098, 7.178, 5.295], [3.725, 9.862, 5.316], [1.899, 6.135, 6.814], [0.174, 1.83, 13.998], [8.52, 4.809, 8.777], [7.151, 7.842, 15.69], [2.922, 4.879, 6.576], [5.168, 9.394, 5.939], [10.449, 7.977, 7.286], [10.28, 0.252, 14.08], [0.84, 8.941, 5.052], [6.686, 8.706, 9.348], [0.188, 1.415, 10.818], [9.747, 10.256, 12.613], [1.096, 2.712, 11.203], [6.382, 10.398, 5.506], [2.355, 1.893, 7.768], [1.14, 7.881, 10.641], [4.177, 2.383, 9.664], [5.37, 9.274, 13.82], [8.192, 1.866, 5.712], [4.736, 1.215, 10.616], [2.261, 3.598, 5.784], [1.616, 7.33, 9.187], [8.988, 4.465, 5.557], [10.099, 5.277, 11.213], [7.146, 4.997, 11.443], [3.928, 2.355, 22.522], [2.589, 9.498, 16.86], [2.639, 4.108, 22.892], [6.88, 9.352, 18.581], [1.263, 4.107, 21.423], [0.141, 9.357, 21.126], [7.92, 5.85, 20.932], [7.915, 9.352, 20.931], [4.018, 6.325, 18.097], [3.925, 9.355, 22.523], [6.268, 4.002, 19.313], [5.394, 5.856, 21.125], [5.079, 7.605, 22.944], [1.508, 4.217, 19.331], [2.667, 9.355, 20.94], [7.585, 4.053, 15.889], [6.199, 0.12, 13.992], [0.642, 3.089, 15.393], [9.559, 4.254, 15.471], [7.885, 7.604, 22.884], [2.277, 4.217, 15.177], [6.549, 0.839, 19.271], [1.262, 7.608, 21.424], [1.803, 7.843, 19.311], [2.634, 0.605, 22.894], [3.943, 7.799, 16.49], [2.068, 6.831, 16.616], [3.931, 5.855, 22.52], [3.817, 1.054, 18.867], [6.514, 4.107, 21.418], [8.695, 10.306, 18.429], [10.325, 7.608, 22.948], [5.081, 4.106, 22.945], [2.637, 7.608, 22.896], [3.089, 1.517, 14.819], [3.571, 3.266, 17.728], [9.173, 9.355, 22.515], [2.67, 5.859, 20.939], [0.143, 2.358, 21.126], [5.389, 9.358, 21.127], [5.691, 4.157, 16.772], [9.175, 2.356, 22.516], [8.525, 1.694, 18.904], [2.947, 9.725, 18.852], [5.077, 0.607, 22.947], [5.318, 2.322, 18.199], [7.884, 0.608, 22.88], [10.324, 0.606, 22.944], [9.109, 5.367, 19.069], [9.439, 3.516, 19.017], [7.886, 4.109, 22.893], [6.79, 7.436, 19.238], [6.506, 0.607, 21.415], [7.917, 2.364, 20.932], [7.22, 0.773, 15.607], [0.146, 5.858, 21.131], [10.328, 4.105, 22.946], [0.922, 2.22, 17.105], [1.26, 0.607, 21.422], [9.175, 5.854, 22.518], [0.016, 6.254, 18.055], [7.876, 5.398, 17.566], [6.509, 7.607, 21.414], [4.781, 9.009, 18.177], [5.914, 5.681, 18.201], [7.778, 2.236, 17.181], [1.363, 0.526, 19.32], [2.669, 2.353, 20.94], [2.052, 6.056, 18.594], [5.391, 2.358, 21.127], [2.099, 2.353, 18.708], [5.445, 1.349, 16.54], [6.357, 8.023, 14.246], [4.936, 1.7, 12.187], [4.719, 3.518, 13.88], [9.14, 5.921, 14.12], [5.452, 5.918, 13.797], [4.028, 3.283, 15.763], [0.025, 7.22, 16.249], [3.825, 6.543, 14.798], [7.201, 5.36, 14.53], [7.209, 2.507, 14.543], [0.546, 6.396, 14.511], [2.642, 10.36, 15.269], [6.164, 2.751, 13.123], [4.094, 9.282, 14.872], [3.56, 2.271, 13.286], [2.154, 5.961, 14.976], [9.045, 0.149, 15.119], [7.048, 9.291, 16.517]]}, "structure_after_r2SCAN": {"cell_angstrom": [10.5, 10.5, 28.0], "elements": "O O O O O O O O Si O Si O O O Si O Si O O Si O Si O O Si Si Si O O O Si O O O Si O Si O O O Si O O O O O O O O Si Si Si Si O Si O O O O Si O O Si O Si O Si O O O Si Si Hf O O Hf Hf O O O O Hf O O O O O Hf O Hf O O O O Hf O O Hf O Hf O Hf O O O O O O Hf O O O O Hf Hf Hf O Hf O O Hf O O O Hf O Hf O O O Hf Hf O O Hf O Hf O O O Hf O Hf O O O O Mg Mg Mg Mg O O O O Al Al O Al Al O O", "tags": "001010101101101100101000000111100101010101101000101000101111001110101011212122221212212111121121211212122211222212112122112122122122112111121211111111111111111111", "positions_angstrom": [[5.346, 7.885, 5.372], [6.791, 5.822, 5.772], [6.049, 0.639, 9.982], [0.037, 2.566, 6.587], [7.011, 3.358, 11.862], [3.437, 4.273, 8.006], [5.86, 5.765, 11.918], [1.665, 0.792, 5.619], [3.685, 8.916, 11.103], [8.501, 10.441, 10.17], [1.586, 2.216, 6.382], [7.28, 4.959, 9.787], [0.233, 9.231, 10.338], [2.336, 8.826, 7.118], [7.195, 10.263, 9.244], [1.711, 3.312, 9.825], [7.77, 0.373, 6.22], [4.191, 5.452, 5.748], [8.606, 5.446, 12.026], [1.474, 7.513, 7.594], [4.753, 8.794, 12.292], [8.383, 5.905, 6.042], [7.542, 0.557, 7.816], [5.347, 9.317, 7.568], [9.937, 8.491, 5.831], [5.214, 8.133, 8.682], [2.143, 9.734, 5.757], [0.265, 3.968, 11.868], [5.79, 6.761, 16.503], [4.125, 8.055, 9.815], [9.885, 10.466, 10.976], [5.153, 6.782, 7.767], [8.458, 3.424, 7.907], [2.215, 2.284, 12.171], [2.932, 2.97, 8.821], [3.56, -0.034, 10.653], [5.375, 6.476, 6.17], [8.477, 7.12, 15.544], [8.534, 5.994, 7.667], [2.292, 8.28, 11.57], [9.028, 3.075, 6.409], [1.004, 9.787, 14.488], [9.86, 4.942, 9.657], [8.937, 9.77, 5.921], [0.289, 6.68, 11.385], [9.098, 7.178, 5.295], [3.725, 9.862, 5.316], [1.899, 6.135, 6.814], [0.036, 1.679, 13.956], [8.52, 4.809, 8.777], [6.954, 7.565, 15.653], [2.922, 4.879, 6.576], [5.168, 9.394, 5.939], [10.449, 7.977, 7.286], [10.178, 0.091, 14.028], [0.84, 8.941, 5.052], [6.677, 8.677, 9.35], [0.105, 1.42, 10.809], [9.677, 10.135, 12.546], [1.051, 2.694, 11.178], [6.382, 10.398, 5.506], [2.355, 1.893, 7.768], [1.05, 7.872, 10.603], [4.149, 2.368, 9.692], [5.246, 9.036, 13.787], [8.192, 1.866, 5.712], [4.679, 1.15, 10.593], [2.261, 3.598, 5.784], [1.574, 7.289, 9.184], [8.988, 4.465, 5.557], [10.04, 5.264, 11.223], [7.068, 4.904, 11.408], [3.719, 2.066, 22.47], [2.416, 9.255, 16.784], [2.43, 3.819, 22.84], [6.64, 9.077, 18.511], [1.054, 3.817, 21.37], [-0.068, 9.068, 21.073], [7.712, 5.561, 20.879], [7.706, 9.062, 20.878], [3.819, 6.062, 18.034], [3.716, 9.066, 22.47], [6.046, 3.71, 19.27], [5.185, 5.566, 21.072], [4.87, 7.316, 22.891], [1.321, 3.937, 19.281], [2.458, 9.066, 20.887], [7.401, 3.816, 15.866], [6.122, -0.158, 13.975], [0.463, 2.908, 15.372], [9.372, 4.043, 15.488], [7.676, 7.314, 22.831], [2.107, 4.01, 15.175], [6.346, 0.554, 19.229], [1.053, 7.318, 21.371], [1.594, 7.555, 19.252], [2.425, 0.316, 22.841], [3.75, 7.549, 16.422], [1.879, 6.59, 16.557], [3.722, 5.566, 22.468], [3.604, 0.769, 18.817], [6.305, 3.817, 21.365], [8.472, 10.044, 18.338], [10.116, 7.318, 22.895], [4.872, 3.816, 22.892], [2.428, 7.319, 22.843], [3.032, 1.308, 14.76], [3.372, 2.98, 17.663], [8.964, 9.066, 22.462], [2.462, 5.57, 20.886], [-0.066, 2.068, 21.074], [5.18, 9.068, 21.075], [5.497, 3.893, 16.74], [8.966, 2.067, 22.463], [8.321, 1.415, 18.852], [2.716, 9.447, 18.787], [4.868, 0.317, 22.894], [5.117, 2.029, 18.139], [7.675, 0.318, 22.827], [10.115, 0.317, 22.891], [8.937, 5.09, 19.034], [9.245, 3.243, 18.999], [7.678, 3.819, 22.84], [6.571, 7.173, 19.198], [6.298, 0.318, 21.362], [7.708, 2.075, 20.879], [7.104, 0.519, 15.568], [-0.063, 5.569, 21.078], [10.119, 3.815, 22.893], [0.734, 1.968, 17.044], [1.051, 0.317, 21.369], [8.966, 5.565, 22.465], [-0.161, 5.948, 17.988], [7.676, 5.14, 17.559], [6.3, 7.318, 21.361], [4.571, 8.743, 18.132], [5.709, 5.404, 18.174], [7.603, 2.002, 17.144], [1.148, 0.248, 19.264], [2.46, 2.064, 20.888], [1.869, 5.776, 18.534], [5.182, 2.068, 21.074], [1.9, 2.08, 18.651], [5.313, 1.021, 16.524], [6.17, 7.74, 14.209], [4.882, 1.57, 12.183], [4.6, 3.398, 13.848], [8.944, 5.69, 14.086], [5.262, 5.682, 13.723], [3.858, 3.127, 15.722], [-0.169, 6.932, 16.21], [3.63, 6.329, 14.722], [7.009, 5.098, 14.484], [7.046, 2.271, 14.52], [0.354, 6.142, 14.457], [2.54, 10.16, 15.206], [6.073, 2.66, 13.092], [3.961, 9.053, 14.825], [3.48, 2.112, 13.252], [1.968, 5.742, 14.908], [8.945, -0.055, 15.072], [6.859, 9.02, 16.458]]}, "run_times": ["melt and quench of 2 cells with the learned potential PET-MAD, 64 runs (162 atoms): 2,383 to 5,736 s each on 4 vCPUs (AMD EPYC, Intel Xeon).", "r²SCAN relaxation, 128 runs (162 atoms): 90 to 1,083 s each on 16 vCPUs (AMD EPYC, Intel Xeon).", "HSE06 single point, 4 runs (162 atoms): 473 to 665 s each on 16 vCPUs (AMD EPYC, Intel Xeon)."]}